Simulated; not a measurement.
{"formula": "K2CeTe3O12", "space_group": "R-3m", "property": "Bader charges", "method": {"name": "r²SCAN, with Bader's analysis of the density", "program": "our DFT code", "known_error": "In our tests on over 100 crystals, our DFT code's and VASP's mean charges of an element differed by 0.01 e in the median, and by about 0.3 e at most, in perchlorates, where our DFT code's match a calculation with all the electrons."}, "notes": ["A Bader charge is not an oxidation state: in a salt it's usually smaller, and in an alloy it also counts how the atoms share the space.", "Our own script averages the atoms' charges, and gives any maximum of the density on a bond between two like atoms of a non-metal or metalloid to those atoms.", "The values leave out spin–orbit coupling.", "The remaining notes are on the crystal's structure and ground state.", "The gap in r²SCAN is typically 20 to 30% too narrow, by our tests."], "caution": "The crystal's structure or ground state is in some doubt; see the notes after the results.", "structure": {"cell": {"a": 7.256, "c": 19.192}, "sites": [["K", "6c", 0, 0, 0.3964], ["Ce", "3a", 0, 0, 0], ["Te", "9d", 0.5, 0, 0.5], ["O", "18h", 0.1329, 0.8671, 0.1834], ["O", "18h", 0.1395, 0.8605, 0.9294]], "relaxed_in": "r²SCAN", "starting_structure": "a calculated one from the Alexandria database"}, "values": {"mean_charges_e": {"K": 0.93, "Ce": 2.46, "Te": 3.5, "O": -1.23}, "mean_basin_volumes_Å3": {"K": 24.2, "Ce": 15.8, "Te": 8.4, "O": 16.2}}, "ground_state": {"method": "r²SCAN", "program": "our DFT code", "energy_above_hull_meV_per_atom": 41, "magnetic_order": "none"}, "notes_on_the_results": {"notes": ["The basins leave out 3% of the cell, where the density is under 0.001 electrons per bohr³.", "The remaining notes are on the crystal's structure and ground state.", "The crystal lies 41 meV per atom above another structure of this formula, one built by analogy with a form of K₂ThTe₃O₁₂, in space group Pnma."]}, "run_times": {"this_property": ["Our DFT code, r²SCAN single point with Bader charges (18 atoms, 5×5×5 k-mesh): 21 s on 4 vCPUs (AMD EPYC)."]}}